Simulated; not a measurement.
{"formula": "KZnF3", "space_group": "Pm-3m", "property": "the elastic constants, and the bulk, shear and Young's moduli", "method": {"name": "small strains, starting from the crystal as relaxed in revPBE+D3", "program": "our DFT code", "run_in": "revPBE+D3", "as_run": ["Our DFT code strained the relaxed crystal, in revPBE+D3."], "in_general": "The cell is strained slightly along each independent direction, its atoms are relaxed, and the elastic constants are read from the stresses, in the ground state's own method and magnetic order. The moduli are Hill's means for a dense polycrystal at 0 K. They say how a perfect crystal gives at first, and nothing of when it yields or breaks. Our DFT code, VASP or ABINIT gives the forces and stresses, and our own scripts fit the constants to them. Outside our DFT code they also relax the atoms, and they correct VASP's stress for its cutoff."}, "notes": ["Our DFT code strained the relaxed crystal, in revPBE+D3."], "structure": {"cell": {"a": 4.128}, "sites": [["K", "1a", 0, 0, 0], ["Zn", "1b", 0.5, 0.5, 0.5], ["F", "3c", 0, 0.5, 0.5]], "relaxed_in": "revPBE+D3", "starting_structure": "a measured one from the Crystallography Open Database"}, "values": {"bulk_modulus_in_GPa": 68, "shear_modulus_in_GPa": 34, "Young's_modulus_in_GPa": 87}, "notes_on_the_results": {"notes": ["Elastic constants in GPa (atoms relaxed under strains of about 1%): C₁₁ = 115, C₁₂ = 44.3, C₄₄ = 32.6.", "A polycrystal, by Hill's mean: bulk modulus 68.0 GPa, shear modulus 33.7 GPa, Young's modulus 86.8 GPa, Poisson's ratio 0.29."]}, "run_times": {"this_calculation": ["Our DFT code, revPBE+D3 relaxation in a fixed cell for the elastic constants, 2 runs (5 atoms, 256 k-points, 1 step): 4 s each on 4 vCPUs."]}}